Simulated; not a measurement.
{"formula": "Pb3ZrTi2O9", "space_group": "Cm", "property": "doping limits", "method": {"name": "r²SCAN supercells of the charged native defects, at one k-point, corrected for their size, and set against HSE06's band edges", "program": "VASP 6.6.1, with our DFT code for the band edges and the permittivity, and pydefect 0.10.1 for the correction", "known_error": "Where two crystals' limits differed by 0.75 eV or more, the one with the lower value had reached the higher measured carrier density in 26 of 26 p-type pairs, mostly against three oxides, and 36 of 47 n-type ones, and in wide gaps the limits can be too hopeful by 0.7 eV or more."}, "notes": ["A limit is the Fermi level at which the first of these native defects costs nothing, and says nothing of whether a dopant dissolves or is shallow.", "The remaining notes are on the crystal's structure and ground state.", "The gap in r²SCAN is typically 20 to 30% too narrow, by our tests."], "caution": "Some of these results are doubtful; see the notes after them.", "values": {"host_band_gap_eV": 3.38, "p_type_limit_above_valence_band_eV": null, "n_type_limit_below_conduction_band_eV": 0.97, "growth_for_these_limits": "the best for each doping", "are_only_lower_bounds": true}, "structure": {"cell": {"a": 10.277, "b": 5.603, "c": 7.035, "beta": 85.87}, "sites": [["Pb", "2a", 0, 0, 0], ["Pb", "2a", 0.3346, 0, 0.3257], ["Pb", "2a", 0.6577, 0, 0.6918], ["Zr", "2a", 0.976, 0, 0.4957], ["Ti", "2a", 0.3055, 0, 0.8242], ["Ti", "2a", 0.6511, 0, 0.1651], ["O", "2a", 0.1192, 0, 0.6615], ["O", "2a", 0.4409, 0, -0.0332], ["O", "2a", 0.7878, 0, 0.3039], ["O", "4b", 0.0345, 0.2623, 0.297], ["O", "4b", 0.1962, 0.2527, -0.0254], ["O", "4b", 0.358, 0.2449, 0.6414]], "relaxed_in": "r²SCAN", "starting_structure": "a calculated one from the Materials Project"}, "ground_state": {"method": "r²SCAN", "program": "our DFT code", "energy_above_hull_meV_per_atom": 20, "magnetic_order": "none"}, "notes_on_the_results": {"notes": ["The limits are from vacancies of Pb, Zr, Ti and O; interstitial Pb, Zr, Ti and O; the antisites O on Zr, O on Ti, O on Pb, Zr on O, Zr on Pb, Ti on O, Ti on Pb, Pb on O, Pb on Zr and Pb on Ti. Of the sites of O, only three were calculated. Net charges are in brackets, with any spin. With its electrons paired, each is taken at its usual charges, or, if it has none, at growing charges of both signs, up to one that is too great for it, and beyond 4 only as far as its ions' full charges lead. Unpaired electrons are tried where one of those states has a level for them. A listed state needn't be the defect's stable one anywhere in the gap, and at a high charge may include carriers that the host traps beside it. The supercell has 90 atoms, and its images lie 10.3 Å apart. There, at one mean-value k-point, away from Γ, VASP relaxed 182 defect structures with PBEsol, and then, with r²SCAN, each defect's best at each charge that it held. A relaxation stops, often at its first step in the second functional, once it is predicted to gain under 4 meV more in the first or 8 meV in the second, and that gain is counted. One that runs out of steps may have up to 50 meV left. The size correction (after Kumagai and Oba) uses a static permittivity of 22 to 172 by axis.", "Aligned by the mean electrostatic potential, HSE06's valence-band top lies 0.40 eV below r²SCAN's, and its conduction-band bottom 0.51 eV above r²SCAN's, whose gap is 2.48 eV with the supercell's settings. These values leave out spin–orbit coupling, which narrows the ground state's gap by 0.03 eV. HSE06 can make a gap this wide too narrow, and both limits too hopeful. In our tests the limits were up to 0.7 eV too hopeful in main-group oxides and nitrides, and the gaps fell shortest in salts, while those of titanates and a tantalate were about right. The chemical potentials are bounded by the crystal's competing phases, calculated in our DFT code with r²SCAN at 0 K, and by O₂ at 1000 K and 1 bar, with free energies from CODATA and the NIST-JANAF tables. Any lower form of its own formula is ignored. These energies put the crystal 20 meV per atom above its competing phases of other formulas, which is within the functional's error, so it is taken as level with them, which narrows the chemical potentials' range or fixes them.", "p-type limit: not settled, since the atoms didn't settle around one form of Zr on O (6+), which might pin first. The structures that did settle put it at 0.52 eV or more, counted from the valence-band top into the gap. With the Fermi level at that value, Zr on Pb (2+) costs nothing. This is with chemical potentials, counted from the elements at 0 K, of −1.40 eV for Pb, −9.03 eV for Zr, −8.02 eV for Ti and −1.10 eV for O, in equilibrium with O₂ gas at 1000 K and 1 bar, solid PbO from the Materials Project, solid ZrO₂ from the Materials Project and solid PbTiO₃ from the Materials Project.", "In that growth, with the Fermi level at the valence-band top, the formation energies, in the order in which the donors would pin it, are −1.03 eV for Zr on Pb (2+), −0.97 eV for the O vacancy (2+), −2.51 eV for Ti on O (6+), −1.37 eV for Zr on O (6+), −0.55 eV for interstitial Ti (4+), −0.21 eV for Ti on Pb (2+), −0.15 eV for Ti on O (5+, spin 1/2), 0.00 eV for Pb on O (4+), 0.06 eV for interstitial Pb (4+), 0.11 eV for interstitial Zr (4+), 1.34 eV for Zr on O (5+, spin 1/2), 1.32 eV for interstitial Pb (3+, spin 1/2), 1.46 eV for interstitial Ti (3+, spin 1/2), 2.69 eV for Ti on O (4+), 2.42 eV for Pb on O (3+, spin 1/2), 3.78 eV for Zr on O (4+), 2.17 eV for interstitial Pb (2+), 5.71 eV for O on Zr (4+), 5.73 eV for O on Ti (4+), 4.97 eV for O on Zr (3+, spin 1/2), 5.40 eV for Ti on O (3+, spin 1/2), 5.74 eV for O on Ti (3+, spin 1/2), 6.57 eV for Zr on O (3+, spin 1/2), 2.28 eV for Ti on Pb (+, spin 1/2), 4.89 eV for Pb on O (2+), 5.34 eV for O on Zr (2+), 6.08 eV for O on Ti (2+), 8.44 eV for Ti on O (2+), 9.45 eV for Zr on O (2+), 5.67 eV for O on Zr (+, spin 1/2) and 6.28 eV for O on Ti (+, spin 1/2). Where a defect costs more at a greater charge, by these energies it never takes that charge with the Fermi level in the gap. Zr on Pb (2+) has 8 O at 2.17 to 2.39 Å, where Pb had 8 O at 2.46 to 2.94 Å, and lies 0.3 Å off the site, and 4 O atoms have moved 0.6 to 0.7 Å towards the defect's site.", "n-type limit: 0.97 eV, counted from the conduction-band bottom into the gap. With the Fermi level there, the Zr vacancy (4−) costs nothing. This is with chemical potentials, counted from the elements at 0 K, of 0.00 eV for Pb, −6.23 eV for Zr, −5.23 eV for Ti and −2.50 eV for O, in equilibrium with elemental Pb, solid PbO from the Materials Project, solid ZrO₂ from the Materials Project and solid PbTiO₃ from the Materials Project.", "In that growth, with the Fermi level at the conduction-band bottom, the formation energies, in the order in which the acceptors would pin it, are −3.90 eV for the Zr vacancy (4−), −1.75 eV for the Pb vacancy (2−), −3.45 eV for the Ti vacancy (4−), −2.20 eV for O on Pb (4−), −0.83 eV for Pb on Zr (2−), −0.51 eV for interstitial O (2−), −0.36 eV for Pb on Ti (2−), −0.11 eV for O on Zr (4−), 0.17 eV for O on Pb (3−, spin 1/2), 0.63 eV for O on Ti (4−), 2.10 eV for O on Zr (3−, spin 1/2), 2.81 eV for O on Ti (3−, spin 1/2), 1.90 eV for O on Pb (2−), 1.02 eV for Pb on Zr (−, spin 1/2), 1.48 eV for Pb on Ti (−, spin 1/2), 1.96 eV for interstitial O (−, spin 1/2), 5.17 eV for O on Zr (2−), 5.20 eV for O on Ti (2−, spin 1), 6.24 eV for Pb on O (2−), 9.40 eV for Ti on O (2−), 6.97 eV for Pb on O (−, spin 1/2), 7.60 eV for O on Zr (−, spin 1/2), 8.40 eV for O on Ti (−, spin 1/2) and 10.28 eV for Ti on O (−, spin 1/2). Around the Zr vacancy (4−), one Pb atom nearby moves 1.0 Å towards the site, and then has 3 O at 2.22 to 2.51 Å, while one other Pb atom moves 0.9 Å towards the site.", "O on Pb (2+) and O on Pb (+) are left out, since each doesn't hold that charge here, and takes electrons from the valence band or from distant atoms. O on Zr (6−), O on Zr (5−), O on Ti (6−), O on Ti (5−), Zr on O (2−), Zr on O (−), Ti on O (4−), Ti on O (3−), Pb on O (4−) and Pb on O (3−) are left out, since each doesn't hold that charge here, and gives electrons to the conduction band or to distant atoms. Whether a defect holds a charge was tested only in PBEsol or r²SCAN, so a state that is left out might be held with the Fermi level between r²SCAN's band edge and HSE06's. Ti on Zr wasn't calculated, being neutral at the ions' usual charges. But such an added ion may take another charge, so a limit may be too hopeful. One of the runs for O on Pb (4−) gave no usable energy, so a cheaper form may have been missed. A hole or an electron in a wide orbital that is made of a band's own states is taken to move with that band's edge from r²SCAN to HSE06. The formation energies above include that change, which is 0.79 eV for O on Zr (4+) and 0.51 eV for Ti on O (−, spin 1/2)."]}, "run_times": {"this_property": ["Our DFT code, r²SCAN single point (15 atoms, 48 k-points): 14 s on 4 vCPUs (Intel Xeon).", "Our DFT code, HSE06 single point with band energies (15 atoms, 48 k-points, bands at 4 k-points): 63 s on 16 vCPUs (AMD EPYC).", "Our DFT code, r²SCAN single point with band energies (15 atoms, 90 k-points, bands at 4 k-points): 22 s on 4 vCPUs (Intel Xeon).", "Our DFT code, r²SCAN DFPT Γ-point phonons, permittivity and Born charges with their ground state (15 atoms, 48 k-points, further k-points of its own for the field's response): 40 s on 16 vCPUs (AMD EPYC).", "Our DFT code, r²SCAN DFPT Γ-point phonons with their ground state (15 atoms, 240 k-points): 98 s on 16 vCPUs (AMD EPYC).", "pydefect, finite-size charge corrections, 238 runs: 2 to 4 s each on 4 vCPUs, summing to 11 min.", "Its runs, timed or not, include those on the perfect crystal, and any on an element, but not those behind its hull of competing phases."]}}